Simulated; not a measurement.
{"formula": "Ga2Te5", "space_group": "Cc", "property": "dielectric response", "method": {"name": "r²SCAN perturbation theory for the field, and r²SCAN+rVV10 finite displacements for the vibrations, at 0 K", "program": "dft", "known_error": "In our tests against measurements, in r²SCAN, electronic permittivities of main-group and closed-shell compounds were typically 4% too high (65 crystals), and static ones from 20 to 40 were 16% off (20, mostly measured at room temperature)."}, "notes": ["In our tests on crystals that have gaps under 1.5 eV and no Pb or Bi, the electronic permittivity was up to 40% off.", "The indices and the reflectance, at normal incidence, hold well below the gap and above the vibrations, and the polarisability is by Clausius and Mossotti's relation. A single permittivity is a mean over directions, and the single index and the reflectance follow from the mean electronic permittivity. The principal indices are listed lowest first, and the birefringence is their spread.", "Tensors have x along a and y in the plane of a and b, and a Born tensor is that of the atom at its site's listed position, with a row for each direction of the field. An element's sites are numbered in the structure's order.", "The listed frequencies are harmonic, at Γ and transverse, with each degenerate set given once. Stability away from Γ wasn't calculated.", "The static permittivity is for a cell that keeps its shape, so it leaves out any part from a piezoelectric strain.", "The values leave out spin–orbit coupling.", "The remaining notes are on the crystal's structure and ground state.", "Without spin–orbit coupling, a narrow gap in r²SCAN+rVV10 of a compound of Sb, Te, Hg or Tl can be too wide as well as too narrow."], "caution": "Some of these results are doubtful; see the notes after them.", "structure": {"cell": {"a": 4.163, "b": 16.073, "c": 13.542, "beta": 90.15}, "sites": [["Ga", "4a", 0, 0.0042, 0], ["Ga", "4a", 0.0011, 0.3869, 0.6572], ["Te", "4a", 0.0011, 0.3083, 0.0809], ["Te", "4a", 0.001, 0.2391, 0.731], ["Te", "4a", 0.0014, 0.0139, 0.1981], ["Te", "4a", 0.4987, 0.3558, 0.9294], ["Te", "4a", 0.4996, 0.1031, 0.9584]], "relaxed_in": "r²SCAN+rVV10", "starting_structure": "a calculated one from the Open Quantum Materials Database"}, "values": {"static_permittivity": 37.8, "electronic_permittivity": 13.0, "ionic_permittivity": 24.8, "refractive_index": 3.61, "principal_refractive_indices": [3.157, 3.375, 4.211], "birefringence": 1.054, "reflectance_below_the_gap": 0.321, "electronic_polarisability_Å3_per_formula_unit": 43.3, "static_permittivity_tensor": [[87.5, 0, 0.1], [0, 13.0, 0], [0.1, 0, 12.9]], "electronic_permittivity_tensor": [[17.7, 0, 0], [0, 9.97, 0], [0, 0, 11.4]], "born_charges_e": [{"site": "Ga1", "mean": 2.36, "tensor": [[2.78, 0.01, -0.01], [0, 2.93, 1.2], [0, 0.12, 1.39]]}, {"site": "Ga2", "mean": 2.25, "tensor": [[2.98, -0.01, 0.01], [0, 2.66, -1.07], [0, 0.5, 1.09]]}, {"site": "Te1", "mean": 3.21, "tensor": [[8.06, 0, 0], [0, -0.86, -2.09], [0, -1.4, 2.44]]}, {"site": "Te2", "mean": -2.14, "tensor": [[-4.37, 0.01, 0], [0.01, -1.1, -0.29], [0.01, -0.63, -0.96]]}, {"site": "Te3", "mean": -1.53, "tensor": [[-2.52, -0.01, 0], [0, -0.99, -0.38], [-0.01, 0.52, -1.07]]}, {"site": "Te4", "mean": -2.68, "tensor": [[-4.65, -0.01, 0], [0, -1.52, 0.61], [-0.01, 0.67, -1.87]]}, {"site": "Te5", "mean": -1.48, "tensor": [[-2.29, 0, 0], [0, -1.12, -0.52], [0, -0.04, -1.02]]}], "infrared_active_frequencies_cm-1": [17, 21, 36, 44, 45, 46, 46, 49, 52, 53, 67, 67, 72, 83, 84, 89, 90, 99, 102, 115, 116, 118, 120, 137, 137, 143, 149, 160, 160, 165, 165, 168, 168, 203, 207, 233, 233, 250, 250], "permittivity_that_each_adds": [0.0, 0.01, 0.0, 0.06, 0.02, 0.0, 0.0, 0.07, 0.01, 22.4, 0.0, 0.0, 0.0, 0.0, 0.0, 0.01, 0.19, 0.0, 0.01, 0.11, 0.04, 0.0, 0.13, 0.0, 0.0, 0.29, 0.23, 0.0, 0.0, 0.0, 0.74, 0.04, 0.0, 0.13, 0.03, 0.26, 0.0, 0.0, 0.0], "other_optical_frequencies_cm-1": [], "highest_polar_longitudinal_frequency_cm-1": 250}, "ground_state": {"method": "r²SCAN+rVV10", "program": "dft", "energy_above_hull_meV_per_atom": 8, "magnetic_order": "none"}, "notes_on_the_results": {"notes": ["Light that passes straight through the layers has indices of 3.157 and 4.211, which differ by 1.054. The least direct gap is only 1.02 eV in r²SCAN+rVV10, whose gaps are usually too narrow, so the electronic permittivity and the figures that grow with it may be too large. In our tests r²SCAN's ε∞ was 7% above measurement in GaAs, but 29% in Cu₂O, whose band edge has d states.", "For a field straight across the layers the static permittivity is 12.9. Of the 24.8 that the ions add to the mean permittivity, 22.4 comes from the vibration at 53 cm⁻¹ (kinetic energy 99% Te). The polar vibrations' mean frequency, weighted by what each adds and taken over inverse squares, is 55 cm⁻¹.", "The lowest optical vibration's kinetic energy is 79% Te and 21% Ga, and the highest one's 79% Ga and 21% Te.", "The lowest frequency is too near zero to tell whether the crystal would distort, since for such a vibration a real one under 20 cm⁻¹ can't be told from an imaginary one.", "The remaining notes are on the crystal's structure and ground state.", "The crystal's structure is within 0.1 Å of space group Cmc2_1.", "The crystal lies 8 meV per atom above another structure of this formula, one from the Materials Project in space group I4/m."]}, "run_times": {"this_property": ["r²SCAN+rVV10 finite-difference Γ-point phonons with their ground state (14 atoms, 81 k-points): 11 min on 16 vCPUs (Intel Xeon).", "r²SCAN DFPT permittivity and Born charges with their ground state (14 atoms, 81 k-points, 144-point k-mesh for the density and further k-points of its own for the field's response): 4.2 min on 16 vCPUs (AMD EPYC).", "Together these used 4.1 vCPU-hours."]}}